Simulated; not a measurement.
{"formula": "CsAg3S2", "space_group": "C2/m", "property": "refractive index and optical absorption", "method": {"name": "r²SCAN by independent particles, moved to HSE06's gap, without excitons, local fields, phonons or spin–orbit coupling", "program": "dft", "known_error": "In our tests on 54 crystals with direct gaps over 1.2 eV, it missed the refractive index measured below the gap by 3% on average, while Abbe numbers were about a quarter too high, and absorption near the edge was often only half the measured."}, "notes": ["The onsets share the error of HSE06's gap. In our tests on 80 compounds of Cu or Ag, HSE06 missed the measured gap by 0.35 eV on average, and was usually too narrow.", "The remaining notes are on the crystal's structure and ground state.", "A real form can lie above another if it is made at high pressure or temperature. DFT can also misrank two forms, as r²SCAN puts rutile above anatase, and hcp Co above bcc.", "r²SCAN puts Cu's and Ag's filled d levels too high, so such a compound's gap is typically 0.6 to 1.1 eV too narrow, and can close."], "caution": "Some of these results are doubtful; see the notes after them.", "values": {"refractive_index_at_long_wavelengths": 2.51, "electronic_permittivity": 6.3, "refractive_index_at_589_nm": 2.71, "refractive_index_at_589_nm_by_polarisation": {"nearly perpendicular to the bc plane": 2.66, "along b": 2.68, "at 3° from c": 2.8}, "birefringence_at_long_wavelengths": 0.079, "birefringence_at_589_nm": 0.144, "abbe_number": null, "onset_of_direct_absorption_at_1_per_μm_eV": 1.38, "onset_above_band_gap_eV": 0.07, "onset_of_direct_absorption_at_10_per_μm_eV": 2.61, "direct_absorption_at_589_nm_per_μm": 6.4, "efficiency_of_an_ideal_solar_cell_0.5_μm_thick_by_direct_absorption_percent": 30.5}, "structure": {"cell": {"a": 16.147, "b": 4.325, "c": 9.118, "beta": 112.88}, "sites": [["Cs", "4i", 0.1343, 0, 0.0414], ["Ag", "4i", 0.0601, 0, 0.4056], ["Ag", "4i", 0.3104, 0, 0.5824], ["Ag", "4i", 0.4053, 0, 0.3561], ["S", "4i", 0.1918, 0, 0.689], ["S", "4i", 0.4769, 0, 0.7631]], "relaxed_in": "r²SCAN", "starting_structure": "a measured one from the Crystallography Open Database"}, "ground_state": {"method": "r²SCAN", "program": "dft", "energy_above_hull_meV_per_atom": 21, "magnetic_order": "none"}, "notes_on_the_results": {"notes": ["Every transition is moved up by 0.56 eV, which makes the least direct gap 1.33 eV, as in HSE06. The band gap in HSE06 is 1.31 eV, and without phonons nothing is absorbed between the two.", "The transition across r²SCAN's least direct gap, at Γ, is weak: its Kane energy 2|p|²/m is 0.74 eV, as a mean over polarisations. No transition at that point up to 3.0 eV higher has a mean Kane energy of 1 eV.", "Some polarisation reaches 1 per μm at 1.34 eV, and at 1.77 eV all of them do, a spread of 0.43 eV. The first polarisation lies along b and the last nearly perpendicular to the ab plane, 90° apart.", "Up to 8 eV, the mean ε₂, smoothed, has peaks of 6.4 at 4.6 eV and 6.2 at 6.7 eV.", "Light of 589 nm lies above the direct gap, so the index there is the real part of a complex one, which we haven't tested and which can change fast with the wavelength. The mean index rises by 0.0116 from 656 to 486 nm, for an Abbe number of 147.5, which doesn't count, since the crystal absorbs at or near those wavelengths.", "Sunlight (AM1.5G) offers 35.7 mA/cm² above the band gap of 1.31 eV, of which a film 500 nm thick on a mirror, with no reflection at its front, absorbs 32.8. With only the radiative loss of a perfect absorber with that gap, a film's efficiency would be 30.5%.", "The remaining notes are on the crystal's structure and ground state.", "The crystal lies 21 meV per atom above another structure of this formula, one built by analogy with a form of CsAu₃S₂, in space group P-3m1."]}, "run_times": {"this_property": ["HSE06 single point with band energies (12 atoms, 60 k-points, bands at 3 k-points): 74 s on 16 vCPUs (Intel Xeon).", "r²SCAN single point with independent-particle optics, 2 runs (12 atoms, 108 k-points): 31 s (1 k-point for the optics, 19 empty bands) and 13 min (54 empty bands) on 4 vCPUs (AMD EPYC).", "Together these used 75 vCPU-minutes."]}}